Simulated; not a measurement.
{"material": "amorphous SiO₂/largely crystalline HfO₂ with an oxide layer of 75% Lu and 25% Pm", "family": "dipole layers between amorphous silica and largely crystalline hafnia", "design": {"dopant": "Pm", "codopant": "Lu", "share": 75}, "added_cations_1e14_per_cm2": {"Lu": 5.44, "Pm": 1.81}, "method": "Learned potentials made this structure. NEP89 quenched the two films, and PET-MAD relaxed them, and then, with every mass set to 25 u, melted the middle of the stack at 5000 K, held it at 3200 K for 4.5 ps, cooled it to 1400 K in 9 ps and then to 100 K, and relaxed it. r²SCAN in our DFT code at 500 eV (PAW, Γ point, dipole correction) then relaxed it for up to 12 steps, towards 0.12 eV/Å. Atoms tagged 0 stayed where the potentials put them, and those tagged 2 moved as one body. The undoped stacks' and crystalline oxides' values were calculated beforehand in our DFT code, with the same PAW files. A threshold shift is the vacuum step of a blank, which is the same stack with a layer of HfO₂, less this stack's. The learned potential is poor for open 4f shells, so it melted La in place of Pm, and only the DFT relaxation tells the two apart. There Pm is trivalent, with its 4f electrons held in the core, so their levels are left out of the gap.", "check_against_measurements": "This method missed its check: for six elements, differences between mean shifts were 0.32 V off, where 0.25 was allowed and predicting no change gives 0.44. That supports a large change's direction, and not its size. The other quantities are unchecked. No measured shift was compared for Lu. No measured shift was compared for Pm.", "limits": "There is no silicon channel, gate metal or fixed charge, and the layer was put at the interface by hand. The potentials have no explicit long-range electrostatics. PET-MAD's energies favour large dipoles more than r²SCAN's do, so it probably exaggerates differences between layers. The slab's free faces can set its gap. The melt's height is fixed by an assumed volume for each oxide, which the added thickness mostly repeats.", "note": "This is one small glass. Its step scatters from glass to glass by 0.6 to 1.2 V, depending on the layer, so only the mean of many is a prediction. A state's shares are as our DFT code divides it among the atoms, and another division would give other shares.", "caution": "Some of these results are doubtful; see the notes after them.", "zero_of_the_shifts": "The blank only adds HfO₂ to HfO₂, which should shift nothing, yet its vacuum step lies 0.26 ± 0.05 V from that of the stack with no layer, for an unknown cause. So the zero of these shifts is unsure by about that much, and those from the blank were mostly more negative than the measured ones.", "threshold_shift_of_all_cells_V": {"mean": -0.288, "standard_error": 0.068, "cells": 128, "mean_from_the_stack_with_no_layer": -0.024}, "r2SCAN": {"vacuum_step_hafnia_less_silica_eV": -2.141, "slab_gap_eV": 3.534, "highest_filled_state_shares": {"O": 0.9, "Si": 0.01, "Hf": 0.0, "Pm": 0.03, "Lu": 0.06}, "lowest_empty_state_shares": {"O": 0.4, "Si": 0.0, "Hf": 0.6, "Pm": 0.0, "Lu": 0.0}, "threshold_shift_V": 0.523, "largest_force_left_eV_per_angstrom": 0.052, "dopants": {"Lu": {"effective_coordination_number": 5.06, "oxygen_bond_angstrom": 2.178, "share_of_its_oxygens_on_Si": 0.4, "share_of_its_oxygens_on_Hf": 0.6}, "Pm": {"effective_coordination_number": 4.51, "oxygen_bond_angstrom": 2.295, "share_of_its_oxygens_on_Si": 0.4, "share_of_its_oxygens_on_Hf": 0.3}}, "Si_O_Si_bridges": 42, "oxygens_on_one_Si": 12, "O_O_bonds": 0}, "structure_from_the_learned_potentials": {"cell_angstrom": [10.5, 10.5, 30.0], "elements": "O O O O O O Si Si O Si Si O Si Si O O O Si O O O O O Si O Si O O O O O O Si O O Si Si Si O Si O O O O Si O O O Si O O Si Si Si O Si O O O Si O Si O O O Si O O O Si O O O Hf O Hf O O Hf O O O O O Hf Hf O O O O O O Hf O Hf O O O O Hf O O O O O O Hf Hf Hf Hf O O Hf O O O Hf Hf O O O Hf O O O Hf Hf Hf O Hf O O O Hf Hf O O Hf O O O O O Hf Pm O O Lu O O Lu Lu O O O Pm O O O Lu Lu Lu O O", "tags": "01001011010111000000111110000110010111011001010100001110001000111111111121122112221212221211211211112221111212112222212221212222212112111211211111111111111111111111", "positions_angstrom": [[6.141, 8.973, 7.777], [9.415, 6.309, 11.638], [9.391, 1.949, 9.536], [10.166, 5.298, 6.73], [0.861, 7.633, 10.291], [6.963, 2.756, 8.889], [8.354, 3.228, 9.674], [8.223, 0.526, 13.094], [1.742, 6.793, 5.958], [4.405, 8.83, 10.992], [8.683, 5.002, 7.337], [0.788, 7.929, 12.805], [8.106, 5.331, 11.78], [1.822, 9.217, 12.894], [5.403, 3.307, 6.931], [3.148, 7.397, 8.135], [1.824, 9.548, 8.46], [3.17, 6.574, 6.731], [3.683, 3.306, 8.909], [4.172, 9.455, 9.526], [4.78, 7.253, 10.808], [9.488, 1.227, 13.845], [5.185, 0.056, 18.923], [4.028, 3.203, 10.54], [2.665, 4.295, 13.788], [0.199, 6.823, 6.481], [8.494, 9.266, 7.053], [4.538, 7.1, 6.002], [6.724, 8.22, 5.481], [4.908, 1.901, 10.989], [6.826, 1.384, 12.824], [7.877, 6.436, 7.115], [0.592, 8.653, 9.047], [2.612, 3.196, 11.281], [10.077, 9.801, 9.53], [9.023, 0.397, 10.023], [0.456, 6.796, 11.635], [4.271, 2.26, 17.072], [7.638, 0.006, 9.291], [7.048, 9.16, 15.408], [3.291, 0.928, 17.18], [3.407, 5.007, 6.982], [8.854, 4.558, 8.91], [7.588, 5.196, 13.271], [5.357, 8.448, 6.42], [7.182, 10.051, 16.78], [4.016, 9.436, 6.762], [5.513, 9.827, 11.66], [8.147, 7.855, 6.271], [7.968, 3.675, 6.651], [6.979, 1.038, 6.943], [7.304, 10.127, 7.764], [5.334, 0.876, 12.201], [5.474, 5.836, 10.374], [1.139, 0.194, 12.718], [4.506, 4.257, 7.898], [0.11, 7.644, 7.883], [5.345, 5.358, 8.811], [7.957, 2.701, 15.558], [3.329, 9.028, 8.21], [9.567, 7.525, 5.503], [6.842, 2.643, 7.279], [8.267, 3.759, 11.202], [1.422, 1.594, 15.001], [4.281, 0.912, 13.385], [0.586, 1.483, 13.583], [4.808, 4.541, 11.121], [2.348, 9.173, 14.427], [7.017, 6.009, 10.764], [1.845, 4.004, 12.454], [7.808, 9.836, 14.12], [8.784, 0.186, 11.61], [10.338, 3.592, 24.517], [3.5, 9.401, 18.812], [10.299, 2.583, 20.578], [10.336, 10.282, 22.992], [5.087, 9.164, 22.704], [6.87, 5.392, 20.624], [5.112, 6.684, 20.331], [5.086, 6.442, 22.505], [5.087, 3.912, 22.695], [6.834, 3.593, 24.514], [1.636, 2.527, 18.905], [8.586, 9.167, 22.699], [5.128, 1.453, 20.421], [6.836, 5.031, 22.985], [10.339, 6.398, 24.457], [10.334, 1.149, 24.468], [1.592, 10.277, 18.899], [1.585, 9.162, 22.7], [10.298, 5.303, 20.84], [10.488, 7.823, 20.192], [1.586, 7.69, 24.088], [3.338, 0.05, 20.824], [1.536, 6.554, 20.431], [8.587, 3.917, 22.703], [4.857, 5.34, 18.82], [3.134, 7.78, 20.024], [6.779, 2.6, 20.46], [6.853, 9.308, 19.197], [5.094, 1.191, 22.508], [8.586, 6.445, 22.502], [3.333, 8.838, 24.519], [6.832, 0.06, 20.886], [10.291, 0.371, 17.137], [3.227, 8.759, 16.993], [3.29, 4.029, 19.194], [1.586, 2.443, 24.093], [8.597, 6.682, 20.322], [5.086, 7.691, 24.091], [0.227, 6.05, 15.622], [5.171, 1.938, 15.826], [10.338, 5.029, 22.985], [3.337, 6.396, 24.461], [1.591, 6.439, 22.503], [10.335, 8.84, 24.516], [3.336, 10.276, 22.99], [1.286, 1.605, 17.032], [6.836, 6.399, 24.46], [6.837, 8.84, 24.517], [8.587, 1.197, 22.508], [1.574, 1.206, 20.458], [1.588, 3.91, 22.699], [3.033, 6.179, 16.026], [3.338, 3.59, 24.516], [3.337, 5.028, 22.986], [8.586, 7.695, 24.087], [5.088, 2.445, 24.09], [3.339, 1.148, 24.46], [8.532, 1.532, 20.435], [1.582, 1.19, 22.51], [6.841, 7.881, 20.671], [8.887, 5.39, 18.684], [6.837, 10.282, 22.992], [10.353, 3.888, 19.018], [10.338, 0.043, 20.812], [3.339, 5.339, 20.871], [8.587, 2.444, 24.094], [8.596, 2.736, 18.631], [5.008, 2.684, 18.488], [6.841, 1.15, 24.468], [0.274, 3.351, 17.004], [3.44, 2.615, 20.61], [10.179, 9.368, 18.782], [6.481, 3.654, 14.515], [3.172, 3.478, 17.007], [6.736, 5.14, 16.747], [6.862, 4.186, 18.697], [5.297, 8.007, 18.674], [1.31, 5.431, 11.835], [1.623, 7.725, 15.88], [1.741, 4.571, 15.635], [8.404, 8.016, 18.686], [5.454, 8.971, 15.136], [7.576, 7.677, 15.738], [5.128, 6.85, 16.559], [0.129, 8.099, 17.335], [1.58, 5.189, 18.905], [3.037, 8.957, 11.859], [3.962, 10.44, 15.195], [9.023, 6.583, 16.768], [8.4, 1.312, 16.936], [8.486, 0.115, 18.967], [0.651, 2.926, 12.84]]}, "structure_after_r2SCAN": {"cell_angstrom": [10.5, 10.5, 30.0], "elements": "O O O O O O Si Si O Si Si O Si Si O O O Si O O O O O Si O Si O O O O O O Si O O Si Si Si O Si O O O O Si O O O Si O O Si Si Si O Si O O O Si O Si O O O Si O O O Si O O O Hf O Hf O O Hf O O O O O Hf Hf O O O O O O Hf O Hf O O O O Hf O O O O O O Hf Hf Hf Hf O O Hf O O O Hf Hf O O O Hf O O O Hf Hf Hf O Hf O O O Hf Hf O O Hf O O O O O Hf Pm O O Lu O O Lu Lu O O O Pm O O O Lu Lu Lu O O", "tags": "01001011010111000000111110000110010111011001010100001110001000111111111121122112221212221211211211112221111212112222212221212222212112111211211111111111111111111111", "positions_angstrom": [[6.141, 8.973, 7.777], [9.336, 6.3, 11.662], [9.391, 1.949, 9.536], [10.166, 5.298, 6.73], [0.811, 7.614, 10.284], [6.963, 2.756, 8.889], [8.351, 3.227, 9.672], [8.124, 0.467, 13.046], [1.742, 6.793, 5.958], [4.364, 8.81, 10.981], [8.683, 5.002, 7.337], [0.765, 7.854, 12.788], [8.033, 5.307, 11.782], [1.732, 9.202, 12.783], [5.403, 3.307, 6.931], [3.148, 7.397, 8.135], [1.824, 9.548, 8.46], [3.17, 6.574, 6.731], [3.683, 3.306, 8.909], [4.172, 9.455, 9.526], [4.722, 7.233, 10.817], [9.384, 1.122, 13.851], [5.077, 0.075, 18.737], [3.977, 3.178, 10.528], [2.471, 4.202, 13.672], [0.199, 6.823, 6.481], [8.494, 9.266, 7.053], [4.538, 7.1, 6.002], [6.724, 8.22, 5.481], [4.883, 1.89, 10.956], [6.745, 1.35, 12.821], [7.877, 6.436, 7.115], [0.592, 8.653, 9.047], [2.532, 3.102, 11.207], [10.077, 9.801, 9.53], [9.023, 0.399, 10.008], [0.382, 6.746, 11.596], [4.18, 2.292, 16.913], [7.638, 0.006, 9.291], [6.916, 9.062, 15.281], [3.194, 0.966, 17.032], [3.407, 5.007, 6.982], [8.854, 4.558, 8.91], [7.474, 5.174, 13.255], [5.357, 8.448, 6.42], [7.069, 9.991, 16.624], [4.016, 9.436, 6.762], [5.462, 9.798, 11.674], [8.147, 7.855, 6.271], [7.968, 3.675, 6.651], [6.979, 1.038, 6.943], [7.304, 10.127, 7.764], [5.267, 0.859, 12.167], [5.415, 5.818, 10.379], [0.981, 0.137, 12.568], [4.506, 4.257, 7.898], [0.11, 7.644, 7.883], [5.345, 5.358, 8.811], [8.002, 2.809, 15.493], [3.329, 9.028, 8.21], [9.567, 7.525, 5.503], [6.842, 2.643, 7.279], [8.232, 3.75, 11.196], [1.321, 1.557, 14.846], [4.171, 0.899, 13.307], [0.453, 1.421, 13.457], [4.711, 4.536, 11.116], [2.273, 9.245, 14.306], [6.954, 5.99, 10.77], [1.688, 3.911, 12.32], [7.702, 9.718, 14.003], [8.73, 0.178, 11.582], [10.213, 3.635, 24.323], [3.391, 9.423, 18.645], [10.176, 2.607, 20.376], [10.212, 10.326, 22.798], [4.962, 9.207, 22.511], [6.75, 5.419, 20.423], [4.987, 6.715, 20.143], [4.961, 6.485, 22.312], [4.962, 3.956, 22.502], [6.71, 3.636, 24.321], [1.523, 2.564, 18.733], [8.462, 9.211, 22.505], [5.007, 1.481, 20.232], [6.712, 5.074, 22.792], [10.214, 6.442, 24.263], [10.21, 1.192, 24.275], [1.491, 10.303, 18.742], [1.461, 9.206, 22.506], [10.164, 5.332, 20.645], [10.378, 7.847, 20.012], [1.461, 7.733, 23.895], [3.233, 0.083, 20.642], [1.414, 6.577, 20.237], [8.463, 3.96, 22.509], [4.715, 5.383, 18.648], [3.02, 7.803, 19.854], [6.653, 2.632, 20.274], [6.74, 9.328, 19.003], [4.97, 1.234, 22.314], [8.462, 6.488, 22.309], [3.209, 8.882, 24.325], [6.709, 0.091, 20.699], [10.19, 0.405, 17.002], [3.126, 8.779, 16.837], [3.157, 4.055, 19.017], [1.462, 2.486, 23.9], [8.476, 6.702, 20.131], [4.961, 7.735, 23.898], [0.15, 6.106, 15.461], [5.138, 1.941, 15.715], [10.214, 5.072, 22.792], [3.212, 6.439, 24.267], [1.466, 6.483, 22.309], [10.21, 8.883, 24.322], [3.212, 10.32, 22.797], [1.188, 1.619, 16.848], [6.711, 6.442, 24.266], [6.712, 8.884, 24.324], [8.463, 1.24, 22.314], [1.461, 1.243, 20.268], [1.464, 3.953, 22.505], [2.952, 6.203, 15.828], [3.213, 3.633, 24.322], [3.213, 5.072, 22.792], [8.461, 7.738, 23.894], [4.963, 2.488, 23.896], [3.214, 1.191, 24.266], [8.4, 1.564, 20.24], [1.458, 1.233, 22.317], [6.724, 7.909, 20.487], [8.736, 5.412, 18.461], [6.712, 10.326, 22.799], [10.222, 3.899, 18.807], [10.216, 0.074, 20.629], [3.202, 5.361, 20.689], [8.462, 2.488, 23.9], [8.465, 2.748, 18.443], [4.881, 2.704, 18.347], [6.716, 1.193, 24.274], [0.19, 3.37, 16.835], [3.315, 2.646, 20.444], [10.072, 9.417, 18.624], [6.418, 3.711, 14.551], [3.079, 3.502, 16.838], [6.304, 4.984, 16.505], [6.716, 4.193, 18.492], [5.186, 8.02, 18.486], [1.199, 5.348, 11.699], [1.553, 7.759, 15.683], [1.624, 4.595, 15.502], [8.318, 8.043, 18.518], [5.323, 8.872, 15.019], [7.411, 7.577, 15.655], [4.976, 6.852, 16.442], [0.062, 8.161, 17.17], [1.45, 5.225, 18.706], [2.952, 8.947, 11.771], [3.894, 10.425, 15.107], [9.028, 6.686, 16.642], [8.281, 1.294, 16.736], [8.365, 0.133, 18.795], [0.476, 2.836, 12.666]]}, "notes_on_the_results": {"known_limit": "Where our DFT code holds a lanthanide's 4f shell in the core, it uses pslibrary's PAW files with an added f projector. That projector was set by agreement with VASP, so a repeat in VASP isn't wholly independent. "}, "run_times": ["melt and quench of 2 cells with the learned potential PET-MAD, 64 runs (164 atoms): 2,552 to 5,030 s each on 4 vCPUs (AMD EPYC, Intel Xeon).", "r²SCAN relaxation in our DFT code, 128 runs (164 atoms): 147 to 1,136 s each on 16 vCPUs (AMD EPYC, Intel Xeon).", "HSE06 single point in our DFT code, 4 runs (164 atoms): 464 to 1,301 s each on 16 vCPUs (AMD EPYC, Intel Xeon)."]}